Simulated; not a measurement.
{"formula": "Ag2CuPSe4", "space_group": "I-4", "property": "orbital make-up of the electronic states", "method": {"name": "r²SCAN, with Löwdin's projections of the states", "program": "our DFT code", "known_error": "In our tests on 61 crystals, our DFT code and VASP agreed within 0.05 eV on a centre and 1 point on a share nine times in ten, but another choice of orbitals often changes a share by 10 to 60% of itself, and typically moves a centre by 0.1 eV, or by 0.3 for an early metal's d and 0.7 for a metal's p."}, "notes": ["Our DFT code projects the states on free atoms' orbitals, made orthogonal by Löwdin's method, and our own script averages over energy, so counts and shares are approximate.", "A shell's centre is the mean energy of the middle 80% of its filled states, over all its element's atoms, and its marks are the means around their 10% and 90% points. Its count includes its share of the bonds, so a formally empty shell has one too.", "Energies are from the valence-band top, and states are counted down to −12 eV, or −17 for P 3p and Se 4p. A shell may have gaps between its marks, so its centre is a mean and needn't be a level. Weight in a distant band can pull a mark far out, and the centre too.", "The shares of the highest filled and the lowest empty state are means over any states that are degenerate with them. Those within 0.3 eV can differ, since a flatter band nearby can outweigh that state.", "These states are calculated without spin–orbit coupling, which would split Se 4p.", "The remaining notes are on the crystal's structure and ground state.", "r²SCAN puts Cu's and Ag's filled d levels too high, so such a compound's gap is typically 0.6 to 1.1 eV too narrow, and can close."], "caution": "Some of these results are doubtful; see the notes after them.", "values": {"filled_shells": {"Ag 4d": {"electrons_per_atom": 9.9, "centre_eV": -3.56, "lower_mark_eV": -4.5, "upper_mark_eV": -2.0}, "Cu 3d": {"electrons_per_atom": 9.8, "centre_eV": -1.83, "lower_mark_eV": -3.4, "upper_mark_eV": -0.6}, "P 3p": {"electrons_per_atom": 2.9, "centre_eV": null, "lower_mark_eV": null, "upper_mark_eV": -2.7}, "Se 4p": {"electrons_per_atom": 4.6, "centre_eV": -3.33, "lower_mark_eV": -6.3, "upper_mark_eV": -0.5}}, "shares_within_0.3_eV_of_the_valence_band_top_percent": {"Se 4p": 60, "Cu 3d": 24, "Ag 4d": 12, "P 3p": 1, "the rest": 4}, "shares_within_0.3_eV_of_the_conduction_band_bottom_percent": {"Se 4p": 33, "Cu 3d": 3, "Ag 4d": 3, "the rest": 61}, "shares_of_the_highest_filled_state_percent": {"Se 4p": 61, "Cu 3d": 21, "Ag 4d": 12, "P 3p": 1, "the rest": 5}, "shares_of_the_lowest_empty_state_percent": {"Se 4p": 24, "Ag 4d": 2, "Cu 3d": 1, "the rest": 73}}, "structure": {"cell": {"a": 5.94, "c": 10.573}, "sites": [["Ag", "2a", 0, 0, 0], ["Ag", "2c", 0, 0.5, 0.25], ["Cu", "2b", 0, 0, 0.5], ["P", "2d", 0, 0.5, 0.75], ["Se", "8g", 0.202, 0.2647, 0.6273]], "relaxed_in": "r²SCAN", "starting_structure": "a calculated one from the Alexandria database"}, "ground_state": {"method": "r²SCAN", "program": "our DFT code", "energy_above_hull_meV_per_atom": 10, "magnetic_order": "none"}, "notes_on_the_results": {"notes": ["Part of P 3p lies far down, among the s bands, which pull its lower mark down to −13.7 eV, and can pull its centre too, which comes out at −6.83 eV, so neither is given as a value.", "The rest of the states lies in shells that aren't named, such as most elements' outer s, or in no orbital, as between the atoms. At the conduction-band bottom it is so large that the named shells are a poor description. Most metals' empty p shells aren't projected on, so their neighbours' counts and shares take in part of that weight."]}, "run_times": {"this_property": ["Our DFT code, r²SCAN single point with density of states (8 atoms, 6×6×6 k-mesh, 11×11×11 k-mesh for the density of states): 38 s on 16 vCPUs (AMD EPYC)."]}}